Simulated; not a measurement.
{"formula": "C11H13N2O5PZn", "space_group": "P2_1", "property": "band gap under pressure", "method": {"name": "r²SCAN+rVV10, from cells of slightly less and more volume with the shape and atoms relaxed, at 0 K", "program": "dft", "known_error": "In our tests of r²SCAN on nine mostly stiff crystals without moments, the gap's dE/d ln V was on average 1.0 eV from the measured one and its dE/dP 7 meV per GPa, though a soft crystal's error per GPa can be many times that."}, "notes": ["Its molecules, chains or layers are only weakly bound to one another, so the modulus, and any slope per GPa, is rough.", "The remaining notes are on the crystal's structure and ground state.", "The gap in r²SCAN+rVV10 is typically 20 to 30% too narrow, by our tests."], "caution": "Some of these results are doubtful; see the notes after them.", "structure": {"cell": {"a": 9.142, "b": 5.114, "c": 13.678, "beta": 99.61}, "sites": [["N", "2a", 0.0461, 0, 0.396], ["N", "2a", 0.2171, 0.5588, 0.0679], ["H", "2a", 0.0249, 0.3552, 0.5931], ["H", "2a", 0.0321, 0.5714, 0.7578], ["H", "2a", 0.1128, 0.2406, 0.1226], ["H", "2a", 0.1447, 0.8862, 0.6014], ["H", "2a", 0.1734, 0.4991, -0.0033], ["H", "2a", 0.1846, 0.7053, 0.2635], ["H", "2a", 0.22, 0.7595, 0.0696], ["H", "2a", 0.32, 0.4749, 0.2476], ["H", "2a", 0.3252, 0.4949, 0.0853], ["H", "2a", 0.3424, 0.1543, 0.6993], ["H", "2a", 0.3835, 0.625, 0.4452], ["H", "2a", 0.4572, 0.524, 0.6217], ["H", "2a", 0.4613, 0.0004, 0.221], ["Zn", "2a", 0.3309, 0.0889, 0.9096], ["C", "2a", 0.0264, 0.0819, 0.886], ["C", "2a", 0.0458, 0.127, 0.3072], ["C", "2a", 0.1248, 0.4497, 0.1376], ["C", "2a", 0.1511, 0.11, 0.4674], ["C", "2a", 0.1512, 0.3213, 0.3193], ["C", "2a", 0.1943, 0.0477, 0.5674], ["C", "2a", 0.2, 0.4994, 0.2445], ["C", "2a", 0.2189, 0.3159, 0.4215], ["C", "2a", 0.3054, 0.1997, 0.6217], ["C", "2a", 0.3303, 0.4653, 0.478], ["C", "2a", 0.3716, 0.407, 0.5776], ["P", "2a", 0.504, 0.5927, 0.869], ["O", "2a", 0.032, 0.3074, 0.9201], ["O", "2a", 0.1353, 0.9476, 0.8666], ["O", "2a", 0.3575, 0.0345, 0.0543], ["O", "2a", 0.3646, 0.4557, 0.8892], ["O", "2a", 0.4813, 0.8889, 0.8571]], "relaxed_in": "r²SCAN+rVV10", "starting_structure": "a measured one from the Crystallography Open Database"}, "values": {"gap_slope_with_pressure_meV_per_GPa": -50.9, "gap_slope_with_log_volume_eV": 0.93, "least_direct_gap_slope_with_log_volume_eV": 0.94, "hydrostatic_bulk_modulus_GPa": 18.4}, "ground_state": {"method": "r²SCAN+rVV10", "program": "dft", "energy_above_hull_meV_per_atom": 164, "band_gap_eV": 3.51, "magnetic_order": "none"}, "notes_on_the_results": {"notes": ["With 2% less and more volume (steps of 0.02 in ln V), and the shape and atoms relaxed, the pressure changes by +0.40 and −0.34 GPa, which is a bulk modulus of 18.4 GPa. Each 1% of volume changes a by 0.22%, b by 0.36% and c by 0.46%, and the angles too.", "The r²SCAN+rVV10 gap changes by −18 meV when squeezed and by +20 meV when stretched, so dE/d ln V is 0.93 eV and dE/dP is −50.9 meV per GPa.", "The least direct gap changes by −18 meV when squeezed and by +20 meV when stretched, so its dE/d ln V is 0.94 eV and its dE/dP is −51.2 meV per GPa.", "A slope of under 1 eV in the volume is within the method's error, so even its sign is unsure."]}, "run_times": {"this_property": ["r²SCAN+rVV10 relaxation in a fixed cell, 9 runs (66 atoms, 72 k-points): from 34 s (1 step) to 2.8 min (10 steps) on 16 vCPUs (AMD EPYC), summing to 17 min.", "r²SCAN+rVV10 single point with band energies, 3 runs (66 atoms, 18 k-points, bands at 36 k-points): 34 s each on 16 vCPUs (AMD EPYC), summing to 1.7 min.", "Together these used 4.9 vCPU-hours."]}}